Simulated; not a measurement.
{"formula": "TiO2", "space_group": "Pbca", "property": "point defect", "of": {"defect": "F on O's site", "site": ["O", "8c", 0.1829, 0.5103, 0.3511]}, "method": {"name": "DD-RSH-CAM supercell at one k-point, with the atoms held where r²SCAN left them after a search in PBEsol, and corrected for its size", "program": "Our DFT code for the hybrid's energies, with VASP 6.6.1 for the search and the defect's orbitals, our DFT code for the band gap and the permittivities, and pydefect 0.10.1 for the correction", "known_error": "Seventeen donors' levels were 0.19 eV from measured ones on average, but the six deeper than 0.1 eV were 0.4 off and the worst 1.7. Those checks against measurement, and any on this hybrid's levels in the notes, took its energies from VASP, and weren't repeated with our DFT code's, which are used here."}, "notes": ["Charges from +1 to −1 were calculated, in a supercell of 96 atoms whose images lie 10.7 Å apart. There, at one mean-value k-point, away from Γ, VASP relaxed nine defect structures with PBEsol, and then, with r²SCAN, the best at each charge that the defect held. A relaxation stops, often at its first step in the second functional, once it is predicted to gain under 4 meV more in the first or 8 meV in the second, and that gain is counted. One that runs out of steps may have up to 50 meV left. The size correction (after Kumagai and Oba) uses a static permittivity of 51 to 78 by axis. Of two sites it is on the one that is lowest at a charge of +1, by 0.04 eV in PBEsol. Its other charges were started only there, and on another site its levels may differ.", "Only the nearest neighbours are listed, so longer bonds may be left out.", "The remaining notes are on the crystal's structure and ground state.", "The gap in r²SCAN is typically 20 to 30% too narrow, by our tests."], "caution": "Some of these results are doubtful; see the notes after them.", "values": {"host_band_gap_eV": 4.68, "stable_charges": [1, 0], "further_charges_may_be_stable": true, "transition_levels": [{"charges": "+1/0", "above_valence_band_eV": 4.16, "below_conduction_band_eV": 0.52}]}, "structure": {"cell": {"a": 5.135, "b": 9.189, "c": 5.454}, "sites": [["Ti", "8c", 0.1382, 0.129, 0.0944], ["O", "8c", 0.0353, 0.7302, 0.11], ["O", "8c", 0.1829, 0.5103, 0.3511]], "relaxed_in": "r²SCAN", "starting_structure": "a measured one from the Crystallography Open Database"}, "ground_state": {"method": "r²SCAN", "program": "our DFT code", "energy_above_hull_meV_per_atom": 0, "magnetic_order": "none"}, "notes_on_the_results": {"notes": ["VASP then ran DD-RSH-CAM on two of the defect's structures and on the perfect cell, with the atoms held. Those are the states that were stable in r²SCAN or might become so, and the hybrid hasn't tested any other charge. The valence-band top is the perfect cell's highest level, moved by r²SCAN's step from its k-point to the true top, and the gap of 4.7 eV is DD-RSH-CAM's by our DFT code. DD-RSH-CAM's share of exact exchange falls from 100% at short range to 16% at long range, which is the inverse of the crystal's electronic permittivity, and is half way between at 0.3 Å. Where a band edge is made of d levels whose shell isn't full, DD-RSH-CAM's gap can be far too wide: by 1 to 3 eV in the monoxides from MnO to NiO (Liu et al., 2020, J. Phys.: Condens. Matter 32, 015502). In our tests it is 0.7 eV too wide in TiO₂, whose shell is empty, and in LiCoO₂, whose cobalt has no moment, it is 6.5 eV where HSE06 gives 4.2. Our DFT code then ran each of VASP's DD-RSH-CAM supercells again, with its own PAW files, starting from VASP's spins, and sought no other spin. The hybrid's energies and forces, the potentials for its size corrections and the perfect cell's levels are all our DFT code's. VASP's runs give only the shapes and heights of the defect's orbitals, which decide whether a state counts, and the atoms' shares of the spin.", "As the Fermi level rises through the gap, the defect's charge goes from +1 to 0. (+1/0) lies 4.16 eV above the valence-band top and 0.52 eV below the conduction-band bottom. No negative state was found to be stable in the gap (but no starting structure put a second electron into the first one's distortion).", "Counting from the valence-band top, the study from r²SCAN's energies, in HSE06's gap of 3.9 eV, has (+1/0) at 3.76 eV. That puts (+1/0) 0.11 eV below HSE06's conduction-band bottom. That study's energy at a charge of 0 isn't plain r²SCAN's, whose self-interaction tends to spread a carrier. The trapped electron's energy is taken from its orbital, as calculated in the same structure without that carrier. Not all of that study's levels are settled. That study's figures are by VASP.", "At a charge of +1, it has 3 Ti at 2.05 to 2.15 Å and 1 O at 2.48 Å, where O had 3 Ti at 1.86 to 2.00 Å and 1 O at 2.49 Å. At a charge of 0, with one unpaired electron and 86% of the atoms' spin on one Ti, it has 3 Ti at 2.06 to 2.13 Å and 2 O at 2.50 Å, where O had 3 Ti at 1.86 to 2.00 Å and 2 O at 2.49 to 2.53 Å.", "At a charge of 0, DD-RSH-CAM leaves a force of 1.5 eV/Å, net of any in the perfect cell, on an atom, so that state might gain up to some tenths of an eV by relaxing.", "At a charge of −1 the extra electrons spread widely from each of the search's usual starting structures that settled in PBEsol, whose conduction band lies too low. So four distorted starting structures were relaxed again at a k-point where that band lies 0.29 eV higher. None gave a settled structure with those electrons localised in the gap. A DX centre isn't ruled out.", "Another form of this crystal is 5 meV per atom lower, so this one may be unstable to a distortion that this supercell can't hold."]}, "run_times": {"this_property": ["Our DFT code, r²SCAN DFPT permittivity and Born charges with their ground state (24 atoms, 72 k-points, further k-points of its own for the field's response): 14 s on 16 vCPUs (AMD EPYC).", "Our DFT code, RPA@r²SCAN dielectric matrix at one q-point with its ground state (24 atoms, 4 k-points, 1,074 empty bands, 150 eV screening cutoff): 35 s on 16 vCPUs (AMD EPYC).", "Our DFT code, DD-RSH-CAM single point (24 atoms, 54 k-points): 77 s on 16 vCPUs (AMD EPYC).", "Our DFT code, DD-RSH-CAM's screened stand-in single point with band energies (24 atoms, 54 k-points, bands at 1 k-point): 2.4 min on 16 vCPUs (AMD EPYC).", "Our DFT code, r²SCAN single point (24 atoms, 36 k-points): 10 s on 4 vCPUs (AMD EPYC).", "Our DFT code, HSE06 single point with band energies (24 atoms, 54 k-points, bands at 1 k-point): 77 s on 16 vCPUs (AMD EPYC).", "Our DFT code, r²SCAN single point with band energies (24 atoms, 72 k-points, bands at 4 k-points): 15 s on 4 vCPUs (AMD EPYC).", "Our DFT code, r²SCAN DFPT Γ-point phonons, permittivity and Born charges with their ground state (24 atoms, 72 k-points, further k-points of its own for the field's response): 79 s on 16 vCPUs (AMD EPYC).", "pydefect, finite-size charge corrections, 16 runs: 2 to 3 s each on 4 vCPUs, summing to 41 s.", "Our DFT code, DD-RSH-CAM single point of a supercell, 3 runs (96 atoms, 1 k-point): from 3.9 min to 19 min (spin-polarised) on 4 vCPUs (Intel Xeon), summing to 29 min.", "Its runs, timed or not, include those on the perfect crystal, and the semilocal search for the defect's structures."]}}